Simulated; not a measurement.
{"formula": "BiZrO4", "space_group": "P-1", "property": "orbital make-up of the electronic states", "method": {"name": "r²SCAN, with Löwdin's projections of the states", "program": "our DFT code", "known_error": "In our tests on 61 crystals, our DFT code and VASP agreed within 0.05 eV on a centre and 1 point on a share nine times in ten, but another choice of orbitals often changes a share by 10 to 60% of itself, and typically moves a centre by 0.1 eV, or by 0.3 for an early metal's d and 0.7 for a metal's p."}, "notes": ["Our DFT code projects the states on free atoms' orbitals, made orthogonal by Löwdin's method, and our own script averages over energy, so counts and shares are approximate.", "A shell's centre is the mean energy of the middle 80% of its filled states, over all its element's atoms, and its marks are the means around their 10% and 90% points. Its count includes its share of the bonds, so a formally empty shell has one too.", "What a shell has below the lowest energy that is counted, as in the 2s bands of N, O and F, is left out, so its count can be short.", "Energies are from the valence-band top, and states are counted down to −12 eV, or −17 for Bi 6s. A shell may have gaps between its marks, so its centre is a mean and needn't be a level. Weight in a distant band can pull a mark far out, and the centre too.", "The shares of the highest filled and the lowest empty state are means over any states that are degenerate with them. Those within 0.3 eV can differ, since a flatter band nearby can outweigh that state.", "The rest of the states lies in shells that aren't named, such as most elements' outer s, or in no orbital, as between the atoms. Most metals' empty p shells aren't projected on, so their neighbours' counts and shares take in part of that weight.", "These states are calculated without spin–orbit coupling, which would split Bi 6p.", "The remaining notes are on the crystal's structure and ground state.", "The gap in r²SCAN is typically 20 to 30% too narrow, by our tests."], "caution": "The crystal's structure or ground state is in some doubt; see the notes after the results.", "values": {"filled_shells": {"Bi 6s": {"electrons_per_atom": 1.4, "centre_eV": -8.39, "lower_mark_eV": -9.8, "upper_mark_eV": -1.1}, "Bi 6p": {"electrons_per_atom": 1.1, "centre_eV": -4.17, "lower_mark_eV": -5.3, "upper_mark_eV": -2.2}, "Zr 4d": {"electrons_per_atom": 1.7, "centre_eV": -3.5, "lower_mark_eV": -5.1, "upper_mark_eV": -1.7}, "O 2p": {"electrons_per_atom": 4.9, "centre_eV": -2.59, "lower_mark_eV": -5.0, "upper_mark_eV": -1.0}}, "shares_within_0.3_eV_of_the_valence_band_top_percent": {"O 2p": 76, "Bi 6s": 17, "Zr 4d": 3, "Bi 6p": 1, "the rest": 3}, "shares_within_0.3_eV_of_the_conduction_band_bottom_percent": {"O 2p": 46, "Bi 6s": 30, "Zr 4d": 14, "Bi 6p": 3, "the rest": 7}, "shares_of_the_highest_filled_state_percent": {"O 2p": 81, "Bi 6s": 13, "Zr 4d": 1, "Bi 6p": 1, "the rest": 4}, "shares_of_the_lowest_empty_state_percent": {"O 2p": 43, "Bi 6s": 29, "Zr 4d": 16, "Bi 6p": 4, "the rest": 8}}, "structure": {"cell": {"a": 5.372, "b": 7.734, "c": 7.728, "alpha": 95.27, "beta": 88.66, "gamma": 94.99}, "sites": [["Bi", "2i", 0.2242, 0.3334, 0.1807], ["Bi", "2i", 0.2492, 0.8669, 0.1423], ["Zr", "2i", 0.2647, 0.3551, 0.6748], ["Zr", "2i", 0.3023, 0.8412, 0.6083], ["O", "2i", -0.0032, 0.0981, 0.2158], ["O", "2i", 0.0595, 0.7931, 0.4032], ["O", "2i", 0.1145, 0.3084, 0.9236], ["O", "2i", 0.1038, 0.5868, 0.6895], ["O", "2i", 0.4447, 0.1005, 0.6409], ["O", "2i", 0.4191, 0.3391, 0.426], ["O", "2i", 0.4048, 0.5802, 0.1799], ["O", "2i", 0.4972, 0.8377, 0.8648]], "relaxed_in": "r²SCAN", "starting_structure": "a calculated one from the Materials Project"}, "ground_state": {"method": "r²SCAN", "program": "our DFT code", "energy_above_hull_meV_per_atom": 44, "magnetic_order": "none"}, "notes_on_the_results": {"notes": ["The remaining notes are on the crystal's structure and ground state.", "The crystal's relaxation moved far from the starting structure.", "Learned potentials relaxed some other structures of this formula and put them higher, and DFT didn't calculate them, so one may still be lower."]}, "run_times": {"this_property": ["Our DFT code, r²SCAN single point with density of states (24 atoms, 80 k-points, 704-point k-mesh for the density of states): 61 s on 16 vCPUs (AMD EPYC)."]}}